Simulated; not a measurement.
{"formula": "VCo4Ge2", "space_group": "R-3m", "property": "Bader charges", "method": {"name": "r²SCAN, with Bader's analysis of the density", "program": "our DFT code", "known_error": "In our tests on over 100 crystals, our DFT code's and VASP's mean charges of an element differed by 0.01 e in the median, and by about 0.3 e at most, in perchlorates, where our DFT code's match a calculation with all the electrons."}, "notes": ["Sites are numbered by element in the order of the structure's list, and are given only where an element's atoms differ by 0.05 e or more.", "A Bader charge is not an oxidation state: in a salt it's usually smaller, and in an alloy it also counts how the atoms share the space.", "Our own script averages the atoms' charges, and gives any maximum of the density on a bond between two like atoms of a non-metal or metalloid to those atoms.", "Electrons between the atoms, as in an electride, count as an atom's unless the density has a maximum there.", "The remaining notes are on the crystal's structure and ground state.", "r²SCAN puts the magnetic metals Cr, Fe and Co too low in energy beside many of their compounds, so one that has been made can seem unstable, most of all where that element is among its competing phases.", "r²SCAN can give a metal moments that are too large, or that the real one lacks, and can choose the wrong order."], "caution": "The crystal's structure or ground state is in some doubt; see the notes after the results.", "structure": {"cell": {"a": 3.953, "c": 19.358}, "sites": [["V", "3a", 0, 0, 0], ["Co", "6c", 0, 0, 0.1233], ["Co", "6c", 0, 0, 0.3726], ["Ge", "6c", 0, 0, 0.2448]], "relaxed_in": "r²SCAN", "starting_structure": "a calculated one from the Alexandria database"}, "values": {"mean_charges_e": {"V": 1.06, "Co": -0.2, "Ge": -0.14}, "charges_of_unlike_sites_e": {"Co1": -0.09, "Co2": -0.31}, "mean_basin_volumes_Å3": {"V": 8.9, "Co": 12.4, "Ge": 14.4}}, "ground_state": {"method": "r²SCAN", "program": "our DFT code", "energy_above_hull_meV_per_atom": 143, "magnetic_order": "antiferromagnetic"}, "notes_on_the_results": {"notes": ["The remaining notes are on the crystal's structure and ground state.", "In its magnetic order, a distortion strains the crystal by up to 2.7% and shifts atoms by up to 0.03 Å, which is averaged out in the structure that is given."]}, "run_times": {"this_property": ["Our DFT code, r²SCAN single point with Bader charges (14 atoms, 504 k-points, spin-polarised): 57 s on 16 vCPUs (AMD EPYC)."]}}